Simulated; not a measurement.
{"formula": "Sr2RhSbO6", "space_group": "P2_1/c", "property": "point defect", "of": {"defect": "W on Sb's site"}, "method": {"name": "HSE06 supercell at one k-point, with the atoms held where r²SCAN left them after a search in PBEsol, and corrected for its size", "program": "VASP 6.6.1, with our DFT code for the band gap and the permittivities, and pydefect 0.10.1 for the correction"}, "notes": ["Charges from +1 to −1 were calculated, in a supercell of 80 atoms whose images lie 11.2 Å apart. There, at one mean-value k-point, away from Γ, VASP relaxed ten defect structures with PBEsol, and then, with r²SCAN, the best at each charge that the defect held. A relaxation stops, often at its first step in the second functional, once it is predicted to gain under 4 meV more in the first or 8 meV in the second, and that gain is counted. One that runs out of steps may have up to 50 meV left. The size correction (after Kumagai and Oba) uses a static permittivity of 14.4 to 15.7 by axis.", "Only the nearest neighbours are listed, so longer bonds may be left out.", "A shallow level's depth isn't the hybrid's own, since the model takes its mass and permittivity from the study in r²SCAN."], "caution": "Some of these results are doubtful; see the notes after them.", "structure": {"cell": {"a": 5.649, "b": 5.61, "c": 9.743, "beta": 125.35}, "sites": [["Sr", "4e", 0.2438, 0.0292, 0.7491], ["Rh", "2a", 0, 0, 0], ["Sb", "2d", 0.5, 0, 0.5], ["O", "4e", 0.1867, 0.2125, 0.464], ["O", "4e", 0.253, 0.7211, 0.464], ["O", "4e", 0.3238, 0.0086, 0.255]], "relaxed_in": "r²SCAN", "starting_structure": "a calculated one from the Alexandria database"}, "values": {"host_band_gap_eV": 2.03, "stable_charges": [1, 0], "transition_levels": [{"charges": "+1/0", "above_valence_band_eV": 1.93, "below_conduction_band_eV": 0.1, "kind": "shallow donor"}]}, "ground_state": {"method": "r²SCAN", "program": "our DFT code", "energy_above_hull_meV_per_atom": 19, "magnetic_order": "none"}, "notes_on_the_results": {"notes": ["VASP then ran HSE06 on two of the defect's structures and on the perfect cell, with the atoms held. Those are the states that were stable in r²SCAN or might become so, with any other spin that lay lowest in PBEsol but that neither of the two could hold, and the hybrid hasn't tested any other charge. The valence-band top is the perfect cell's highest level, moved by r²SCAN's step from its k-point to the true top, and the gap of 2.0 eV is HSE06's by our DFT code. These values leave out spin–orbit coupling, which narrows the ground state's gap by 0.04 eV.", "As the Fermi level rises through the gap, the defect's charge goes from +1 to 0. (+1/0) is shallow: no deeper state of its electron was found, and a hydrogen-like model with a calculated band mass of 1.7 free-electron masses binds it by roughly 0.099 eV. No negative state was found to be stable in the gap.", "Counting from the valence-band top, the study from r²SCAN's energies, in the same gap, has (+1/0) shallow, about 0.099 eV from the conduction-band bottom by a hydrogen-like model.", "At a charge of +1, it has 6 O at 1.94 Å, where Sb had 6 O at 1.99 Å.", "In HSE06 some of the charge is in a band at a charge of 0, so that state is left out.", "Where W has a partly filled d or f shell, its levels are less sure, since its structures and spins come from semilocal functionals, and a hybrid too can misplace such a shell. This method can miss carriers that trap themselves on low-spin Co in its oxides, so it may miss one on Rh here, and a shallow level may in truth be deep. At a charge of −1 the extra electrons spread widely from each of the search's usual starting structures that settled in PBEsol, whose conduction band lies too low. So four distorted starting structures were relaxed again at a k-point where that band lies 0.19 eV higher. None gave a settled structure with those electrons localised in the gap. A DX centre isn't ruled out.", "These further numbers aren't settled. A state at a charge of 0 isn't counted, since some of the charge is in a band. If it is counted, then by HSE06's own states, at +1 and 0, (+1/0) lies 0.03 eV below the conduction-band bottom. The energy of so spread an electron depends on the cell. At its one k-point, the perfect crystal's lowest empty level lies 0.27 eV above the conduction-band bottom, and the electron gains up to 0.13 eV by exchange with itself.", "The remaining notes are on the crystal's structure and ground state.", "In our tests on compounds of Rh, Ir, Pd, Pt or Au with oxygen or a halogen, so narrow a gap in r²SCAN was typically 45 to 65% narrower than HSE06's, which may itself be too wide."], "on_the_method": {"known_error": "Twenty donors' levels were 0.13 eV from measured ones on average, but the eight deeper than 0.1 eV were 0.3 off and the worst 1.2."}}, "run_times": {"this_property": ["Our DFT code, r²SCAN single point (20 atoms, 36 k-points): 11 s on 4 vCPUs (Intel Xeon).", "Our DFT code, HSE06 single point with band energies (20 atoms, 75 k-points, bands at 1 k-point): 3.1 min on 16 vCPUs (Intel Xeon).", "Our DFT code, r²SCAN single point with band energies (20 atoms, 80 k-points, bands at 4 k-points): 16 s on 4 vCPUs (Intel Xeon).", "Our DFT code, r²SCAN DFPT Γ-point phonons, permittivity and Born charges with their ground state (20 atoms, 96 k-points, further k-points of its own for the field's response): 2.6 min on 16 vCPUs (Intel Xeon).", "pydefect, finite-size charge corrections, 10 runs: 2 to 3 s each on 4 vCPUs, summing to 27 s.", "Its runs, timed or not, include those on the perfect crystal, and the semilocal search for the defect's structures."]}}